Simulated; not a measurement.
{"formula": "Sc3PtSi3", "space_group": "C2/m", "property": "electric field gradients and quadrupole couplings", "method": {"name": "r²SCAN", "program": "dft", "known_error": "These runs use's own PAW data, which differ from the ground state's."}, "notes": ["The gradients are for atoms at rest. Vzz is the tensor's principal value of largest size. A coupling is the size of eQVzz/h, for the isotope's tabulated quadrupole moment Q (Stone, IAEA, INDC(NDS)-0833, 2021). A site's number counts its element's sites in the structure's order.", "Spin–orbit coupling is left out, which can move the gradients at and beside Pt. In our tests it moved some heavy elements' by next to nothing, and Bi's in Bi₂Se₃ by over half.", "We haven't compared a gradient at Pt with measurement, so the known error doesn't cover it."], "caution": "Some of these results are doubtful; see the notes after them.", "structure": {"cell": {"a": 9.923, "b": 4.056, "c": 12.957, "beta": 109.66}, "sites": [["Sc", "4i", 0.0236, 0, 0.3743], ["Sc", "4i", 0.1034, 0, 0.9241], ["Sc", "4i", 0.2381, 0, 0.2235], ["Pt", "4i", 0.2569, 0, 0.6077], ["Si", "4i", 0.3735, 0, 0.4573], ["Si", "4i", 0.3849, 0, 0.9259], ["Si", "4i", 0.4732, 0, 0.7718]], "relaxed_in": "r²SCAN", "starting_structure": "a calculated one from the Alexandria database"}, "values": {"sites": {"Sc1": {"Vzz_1e21_V_per_m2": 1.39, "asymmetry": 0.96, "isotope": "45Sc", "quadrupole_coupling_size_MHz": 7.41, "highest_NQR_line_MHz": 1.43}, "Sc2": {"Vzz_1e21_V_per_m2": 1.09, "asymmetry": 0.48, "isotope": "45Sc", "quadrupole_coupling_size_MHz": 5.82, "highest_NQR_line_MHz": 1.22}, "Sc3": {"Vzz_1e21_V_per_m2": -1.18, "asymmetry": 0.08, "isotope": "45Sc", "quadrupole_coupling_size_MHz": 6.27, "highest_NQR_line_MHz": 1.34}, "Pt": {"Vzz_1e21_V_per_m2": 21.6, "asymmetry": 0.04, "Vzz_axis": "at 85° to its shortest bond (to Si)"}, "Si1": {"Vzz_1e21_V_per_m2": 2.16, "asymmetry": 0.93}, "Si2": {"Vzz_1e21_V_per_m2": -2.01, "asymmetry": 0.35}, "Si3": {"Vzz_1e21_V_per_m2": 2.02, "asymmetry": 0.66}}}, "ground_state": {"method": "r²SCAN", "program": "dft", "energy_above_hull_meV_per_atom": 27, "magnetic_order": "none"}, "notes_on_the_results": {"notes": ["By Löwdin's projections in the DFT code, Pt's d orbitals hold 8.98 electrons, and dxy + dx²−y² − (dxz + dyz)/2 − dz² is −0.04, with z along the axis of Vzz. These counts move charge from anions to cations, so they compare only between sites with like neighbours, and to about 0.03 electron. A positive imbalance makes Vzz more positive, but uneven p orbitals, which aren't counted, often outweigh it.", "The gradient at Pt is what is left of large parts that cancel.", "At Sc1, Sc2, Sc3, Si1, Si2 and Si3, a coarser mesh of k-points may change the gradient by up to a quarter, or by 0.04 × 10²¹ V/m² where it is small.", "Where the asymmetry is near 1, Vzz's sign and axis say little.", "The remaining notes are on the crystal's structure and ground state.", "The crystal lies 27 meV per atom above another structure of this formula, one from the Materials Project in space group Pnma."]}, "run_times": {"this_property": ["r²SCAN single point with electric field gradients (14 atoms, 864 k-points): 4.1 min on 4 vCPUs (Intel Xeon).", "r²SCAN single point with electric field gradients on a coarser k-mesh as a check (14 atoms, 400 k-points): 72 s on 4 vCPUs (Intel Xeon).", "r²SCAN single point (14 atoms, 400 k-points): 22 s on 16 vCPUs (AMD EPYC).", "Together these used 27 vCPU-minutes."]}}